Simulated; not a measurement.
{"formula": "Nd10OSe14", "space_group": "I4_1/acd", "property": "band gap", "units": {"band gap": "eV", "least direct gap": "eV", "optical gap": "eV"}, "notes": ["A calculated gap leaves out vibrations, spin–orbit coupling and excitons, unless its method names them. A gap of 0 means none, or one under 0.05 eV.", "The starting structure is a measured one from the Crystallography Open Database, with 100 atoms in the primitive cell.", "Our PAW files hold the 4f electrons of Nd in the core, as those of a trivalent ion, so its 4f moments and levels are left out unless a method treats that shell by name.", "A method without structure_from relaxed the crystal itself. Its time sums all of its runs on this crystal, with any search of magnetic orders. A method with structure_from starts from that ground state, whose runs its time leaves out, and so does one with relaxed_again_from, which then relaxes the crystal by its own method. Runs on elements and free atoms, which many crystals share, are mostly left out too. Machines differ, so like runs' times can differ severalfold. K-points are counted before symmetry."], "calculated": {"the local density approximation": [{"method": "LDA", "program": "our DFT code", "values": {"band gap": 1.25, "least direct gap": 1.28}, "vCPU_hours": 7.0, "longest_run": "Our DFT code, LDA single point with band energies (100 atoms, 2×2×2 k-mesh, bands at 25 k-points): 8.3 min on 16 vCPUs (AMD EPYC)"}], "GGAs": [{"method": "AM05", "program": "VASP 6.6.1", "values": {"band gap": 1.33, "least direct gap": 1.36}}, {"method": "BLYP", "program": "our DFT code", "values": {"band gap": 1.5, "least direct gap": 1.53}, "vCPU_hours": 6.4, "longest_run": "Our DFT code, BLYP relaxation (100 atoms, 4 k-points, 8 steps): 7.9 min on 16 vCPUs (AMD EPYC)"}, {"method": "PBE", "program": "VASP 6.6.1", "values": {"band gap": 1.42, "least direct gap": 1.45}}, {"method": "PBE", "program": "our DFT code", "values": {"band gap": 1.42, "least direct gap": 1.45}, "vCPU_hours": 5.9, "longest_run": "Our DFT code, PBE relaxation (100 atoms, 4 k-points, 5 steps): 8.4 min on 16 vCPUs (Intel Xeon)"}, {"method": "PBEsol", "program": "our DFT code", "values": {"band gap": 1.31, "least direct gap": 1.35}, "vCPU_hours": 10, "longest_run": "Our DFT code, PBEsol single point with band energies (100 atoms, 2×2×2 k-mesh, bands at 25 k-points): 19 min on 16 vCPUs (Intel Xeon)"}, {"method": "PBEsol", "program": "VASP 6.6.1", "values": {"band gap": 1.3, "least direct gap": 1.33}}, {"method": "revPBE", "program": "our DFT code", "values": {"band gap": 1.49, "least direct gap": 1.52}, "vCPU_hours": 6.3, "longest_run": "Our DFT code, revPBE single point with band energies (100 atoms, 4 k-points, bands at 25 k-points): 7.7 min on 16 vCPUs (AMD EPYC)"}, {"method": "RPBE", "program": "our DFT code", "values": {"band gap": 1.5, "least direct gap": 1.54}, "vCPU_hours": 11, "longest_run": "Our DFT code, RPBE single point with band energies (100 atoms, 4 k-points, bands at 25 k-points): 18 min on 16 vCPUs (Intel Xeon)"}], "GGAs with dispersion forces": [{"method": "BEEF-vdW", "program": "VASP 6.6.1", "values": {"band gap": 1.5, "least direct gap": 1.52}}, {"method": "optB86b-vdW", "program": "VASP 6.6.1", "values": {"band gap": 1.38, "least direct gap": 1.41}}, {"method": "optB88-vdW", "program": "VASP 6.6.1", "values": {"band gap": 1.42, "least direct gap": 1.45}}, {"method": "PBE+D3", "program": "our DFT code", "values": {"band gap": 1.38, "least direct gap": 1.41}, "vCPU_hours": 7.6, "longest_run": "Our DFT code, PBE+D3 relaxation (100 atoms, 4 k-points, 6 steps): 12 min on 16 vCPUs (Intel Xeon)"}, {"method": "rev-vdW-DF2", "program": "VASP 6.6.1", "values": {"band gap": 1.37, "least direct gap": 1.4}}, {"method": "revPBE+D3", "program": "our DFT code", "values": {"band gap": 1.4, "least direct gap": 1.42}, "vCPU_hours": 6.4, "longest_run": "Our DFT code, revPBE+D3 single point with band energies (100 atoms, 2×2×2 k-mesh, bands at 25 k-points): 8.7 min on 16 vCPUs (AMD EPYC)"}, {"method": "rVV10", "program": "VASP 6.6.1", "values": {"band gap": 1.38, "least direct gap": 1.4}}, {"method": "vdW-DF-cx", "program": "VASP 6.6.1", "values": {"band gap": 1.35, "least direct gap": 1.38}}, {"method": "vdW-DF2", "program": "VASP 6.6.1", "values": {"band gap": 1.47, "least direct gap": 1.49}}, {"method": "vdW-DF3-opt2", "program": "VASP 6.6.1", "values": {"band gap": 1.35, "least direct gap": 1.38}}], "meta-GGAs": [{"method": "LAK", "program": "VASP 6.6.1", "values": {"band gap": 1.93, "least direct gap": 1.95}}, {"method": "MS2", "program": "VASP 6.6.1", "values": {"band gap": 1.61, "least direct gap": 1.64}}, {"method": "revTPSS", "program": "VASP 6.6.1", "values": {"band gap": 1.46, "least direct gap": 1.49}}, {"method": "r²SCAN", "program": "our DFT code", "values": {"band gap": 1.76, "least direct gap": 1.79}, "vCPU_hours": 1.8, "longest_run": "Our DFT code, r²SCAN single point with band energies (100 atoms, 4 k-points, bands at 25 k-points): 1.9 min on 16 vCPUs (AMD EPYC)"}, {"method": "r²SCAN", "program": "VASP 6.6.1", "values": {"band gap": 1.75, "least direct gap": 1.78}}, {"method": "r²SCAN+D3", "program": "our DFT code", "values": {"band gap": 1.74, "least direct gap": 1.77}, "vCPU_hours": 2.0, "longest_run": "Our DFT code, r²SCAN+D3 single point with band energies (100 atoms, 4 k-points, bands at 25 k-points): 3.1 min on 16 vCPUs (AMD EPYC)"}, {"method": "r²SCAN+D4", "program": "our DFT code", "values": {"band gap": 1.75, "least direct gap": 1.78}, "vCPU_hours": 2.3, "longest_run": "Our DFT code, r²SCAN+D4 single point (100 atoms, 4 k-points, spin-polarised): 3.5 min on 16 vCPUs (Intel Xeon)"}, {"method": "r²SCAN+rVV10", "program": "our DFT code", "values": {"band gap": 1.72, "least direct gap": 1.75}, "vCPU_hours": 2.0, "longest_run": "Our DFT code, r²SCAN+rVV10 single point with band energies (100 atoms, 4 k-points, bands at 25 k-points): 3.1 min on 16 vCPUs (AMD EPYC)"}, {"method": "SCAN", "program": "VASP 6.6.1", "values": {"band gap": 1.74, "least direct gap": 1.77}}, {"method": "HLE17", "program": "VASP 6.6.1", "structure_from": "r²SCAN+rVV10", "is_fitted_to_such_measurements": true, "notes": ["HLE17's authors scaled its exchange and correlation empirically, partly to match semiconductors' measured band gaps, and this crystal may have been among those used."], "values": {"band gap": 1.85, "least direct gap": 1.87}}, {"method": "LAK", "program": "VASP 6.6.1", "structure_from": "r²SCAN+rVV10", "values": {"band gap": 1.92, "least direct gap": 1.94}}, {"method": "TASK", "program": "VASP 6.6.1", "structure_from": "r²SCAN+rVV10", "values": {"band gap": 2.37, "least direct gap": 2.4}}], "potentials and corrections for band gaps": [{"method": "mBJ", "program": "VASP 6.6.1", "structure_from": "r²SCAN+rVV10", "is_fitted_to_such_measurements": true, "notes": ["The authors of mBJ fitted its two parameters to the measured band gaps of 23 solids, and this crystal may have been among them."], "values": {"band gap": 1.93, "least direct gap": 1.96}}, {"method": "PBEsol-1/2", "program": "VASP 6.6.1; Quantum ESPRESSO 7.5 for the free atoms' tabulated potentials", "structure_from": "r²SCAN+rVV10", "notes": ["Its base functional and its rule for d shells were kept here partly because the alternatives overshot measured gaps further, and this crystal may have been among those compared."], "values": {"band gap": 2.66, "least direct gap": 2.68}}], "GW and the Bethe–Salpeter equation": [{"method": "G₀W₀ and the Wannier–Mott model, for the lowest exciton, which may be dark or indirect", "program": "our DFT code", "structure_from": "r²SCAN+rVV10", "qualified_as": {"optical gap": "with the binding by the Wannier–Mott model"}, "uncertainty_of_the_calculation": {"optical gap": 0.09}, "notes": ["No parameter was fitted to measurement, but r²SCAN is G₀W₀'s usual start here because it came nearest to measured gaps in tests, which may have included this crystal."], "caution": "Some of these results are doubtful; see the notes after them.", "values": {"optical gap": 2.49}, "vCPU_hours": 262, "longest_run": "Our DFT code, r²SCAN DFPT permittivity and Born charges with their ground state (100 atoms, 2×2×2 k-mesh, 4×4×4 k-mesh for the field's response in a reduced basis): 2.9 h on 32 vCPUs (Intel Xeon)", "notes_on_the_results": {"notes": ["The Wannier–Mott model stands in, with r²SCAN's masses and an electronic permittivity of 8.39 by perturbation theory. It gives a binding energy of 0.13 eV. These bands suit that model poorly, so the value is rough."]}}, {"method": "G₀W₀ from HSE06", "program": "our DFT code", "structure_from": "r²SCAN+rVV10", "uncertainty_of_the_calculation": {"band gap": 0.06}, "values": {"band gap": 2.78, "least direct gap": 2.81}, "vCPU_hours": 112, "longest_run": "Our DFT code, G₀W₀@r²SCAN quasiparticle energies with their ground state (100 atoms, 1 k-point, 19,459 bands, 220 eV screening cutoff): 52 min on 60 vCPUs (AMD EPYC)"}, {"method": "G₀W₀ from r²SCAN", "program": "our DFT code", "structure_from": "r²SCAN+rVV10", "uncertainty_of_the_calculation": {"band gap": 0.06}, "values": {"band gap": 2.62, "least direct gap": 2.66}, "vCPU_hours": 104, "longest_run": "Our DFT code, G₀W₀@r²SCAN quasiparticle energies with their ground state (100 atoms, 1 k-point, 19,459 bands, 220 eV screening cutoff): 52 min on 60 vCPUs (AMD EPYC)"}]}, "without_a_value": [{"methods": ["HSE06 in our DFT code"], "why": "It ran, and gave no value of this that we count. Its report says: Band gap (HSE06): no result, since the search for the band edges couldn't be completed."}, {"methods": ["HSE06+D3 in our DFT code"], "why": "It ran, and gave no value of this that we count. Its report says: Band gap (HSE06+D3): no result, since the search for the band edges couldn't be completed."}, {"methods": ["HSEsol in our DFT code"], "why": "It ran, and gave no value of this that we count. Its report says: Band gap (HSEsol): no result, since the search for the band edges couldn't be completed."}, {"methods": ["PBE0 in our DFT code"], "why": "It ran, and gave no value of this that we count. Its report says: Band gap (PBE0): no result, since the search for the band edges couldn't be completed."}, {"methods": ["B3LYP in our DFT code"], "why": "It ran, and gave no value of this that we count. Its report says: Band gap (B3LYP): no result, since the search for the band edges couldn't be completed."}, {"methods": ["r²SCANh in our DFT code"], "why": "It ran, and gave no value of this that we count. Its report says: Band gap (r²SCANh): no result, since the search for the band edges couldn't be completed."}, {"methods": ["r²SCAN0 in our DFT code"], "why": "It ran, and gave no value of this that we count. Its report says: Band gap (r²SCAN0): no result, since the search for the band edges couldn't be completed."}, {"methods": ["HSE06 in VASP"], "why": "Our set-up doesn't run it."}, {"methods": ["r²SCAN in ABINIT"]}, {"methods": ["r²SCAN-L in VASP"], "why": "Our set-up doesn't run it."}, {"methods": ["OFR2 in VASP"], "why": "Our set-up doesn't run it."}, {"methods": ["QSGW with the vertex", "QSGW", "evGW₀"], "why": "Our set-up doesn't run it: VASP has no PAW file for GW of Nd."}, {"methods": ["G₀W₀ (start: PBE)"], "why": "Our set-up doesn't run it: This cell is over our size limit for G₀W₀ from PBE, which goes mostly by volume, and also by electrons and symmetry."}, {"methods": ["spin-polarised G₀W₀ (start: r2SCAN)", "spin-polarised G₀W₀ (start: HSE06)", "spin-polarised G₀W₀ (start: r2SCAN+U)"], "why": "Our set-up doesn't run it: This form of G₀W₀ is for magnets, and the crystal has no moments."}, {"methods": ["G₀W₀ with spin–orbit coupling", "HSE06 with spin–orbit coupling"], "why": "Our set-up doesn't run it: our DFT code has no spin–orbit coupling for the lanthanides whose 4f electrons are held in the core."}, {"methods": ["DFT+DMFT", "DFT+DMFT (bands: pbesol)"], "why": "Our set-up doesn't run it: DMFT needs a d element from Ti to Cu, from Nb to Ag or from Ta to Au."}, {"methods": ["DMFT on the frontier bands"], "why": "Our set-up doesn't run it: DMFT on the frontier bands needs a 3d element from Ti to Cu, or a 4d one from Nb to Ag. It lacks the spin–orbit coupling that splits a 5d element's narrow bands."}, {"methods": ["the Hubbard-I limit"], "why": "Our set-up doesn't run it: The Hubbard-I limit isn't run on this cell, since one of its steps, on the 16 CPUs that it is set up to use, could outlast the 20 hours that a run is given here. That goes by the cell's size and symmetry."}, {"methods": ["the gap with temperature"], "why": "Our set-up doesn't run it: On this cell the gap with temperature in PBEsol could outlast the 20 hours that a run is given here. Its time goes by the cell's electrons, symmetry and shape."}, {"methods": ["an optimally tuned hybrid, using Quantum ESPRESSO 7.5 only for the tuning"], "why": "It gave no result. It stopped with an error."}, {"methods": ["a range-separated dielectric-dependent hybrid", "a dielectric-dependent hybrid", "a middle-range hybrid", "a hybrid functional (hybrid: HSE06)", "a hybrid functional (hybrid: PBE0)", "a hybrid functional (hybrid: B3LYP)", "a hybrid functional (hybrid: r2SCANh)", "a hybrid functional (hybrid: r2SCAN0)", "a long-range corrected hybrid (hybrid: CAM-B3LYP)", "a long-range corrected hybrid (hybrid: LC-wPBE)", "an absorption spectrum"], "why": "It gave no result. For this cell, the quick way to the hybrid's levels needs more memory than its run had here, and the other way might outlast the hours that it's given."}, {"methods": ["linear response for U and V", "linear response for U and V in r²SCAN"], "why": "Our set-up doesn't run it: Linear response is set up here to give a U to the d shells of Sc to Cu, Y to Ag and Hf to Au, and this crystal has none of those."}, {"methods": ["ACBN0"], "why": "Our set-up doesn't run it: For this cell Octopus would need more memory than a run is given here."}, {"methods": ["r²SCAN+U on the 4f shell"], "why": "It gave no result. The electrons did not reach self-consistency."}, {"methods": ["the GLLB-SC potential"], "why": "Our set-up doesn't run it: GPAW has no files for Nd in GLLB-SC."}, {"methods": ["a meta-GGA made for gaps (functional: mTASK)"], "why": "It ran, and gave no value of this that we count. Its report says: Band gap in mTASK, by VASP, on the structure that r²SCAN+rVV10 gave: not settled, since VASP was stopped at our time limit for one cycle."}, {"methods": ["a study of the band edges with spin–orbit coupling"], "why": "Our set-up doesn't run it: It can't take the lanthanides whose 4f electrons are held in the core."}]}